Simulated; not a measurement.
{"formula": "CaSeO3", "space_group": "P2_1/c", "property": "infrared spectrum", "method": {"name": "r²SCAN, from the harmonic vibrations at Γ and the Born charges", "program": "dft", "known_error": "In our tests of r²SCAN on 200 measured infrared and Raman lines of 41 crystals, half of the frequencies were within 1.6% and nine in ten within 7%, soft ones worst, but no intensity was compared with a measurement."}, "notes": ["By symmetry, the optical modes are 15Ag + 15Bg, seen in Raman spectra alone; and 14Au + 13Bu, seen in infrared spectra alone.", "The lines are at their harmonic, transverse frequencies. Stability away from Γ wasn't calculated. Only some are described one by one, mostly the strongest. Intensities are areas, averaged over directions and for a mole of the formula as it's written. A relative one has the largest as 100, and is null where symmetry forbids the line. Brackets give the direction of the field that is absorbed. Only the main shares of the kinetic energy are given. A line with no motion named may still stretch bonds.", "The remaining notes are on the crystal's structure and ground state.", "The gap in r²SCAN is typically 20 to 30% too narrow, by our tests."], "caution": "Some of these results are doubtful; see the notes after them.", "values": {"infrared_active_lines": 27, "strongest_line_cm-1": 732, "its_intensity_km_per_mol": 634, "total_intensity_km_per_mol": 2753, "highest_polar_longitudinal_frequency_cm-1": 859, "lines": [{"frequency_cm-1": 90, "symmetry": "Bg", "relative_intensity": null, "raman_active": true, "kinetic_energy": "Se 49%, O 32%, Ca 19%", "motion": "shifts SeO₃ groups"}, {"frequency_cm-1": 183, "symmetry": "Bu (⊥ b)", "relative_intensity": 22, "raman_active": false, "kinetic_energy": "O 42%, Ca 40%, Se 18%"}, {"frequency_cm-1": 204, "symmetry": "Au (∥ b)", "relative_intensity": 18, "raman_active": false, "kinetic_energy": "Ca 62%, O 26%"}, {"frequency_cm-1": 245, "symmetry": "Bu (⊥ b)", "relative_intensity": 30, "raman_active": false, "kinetic_energy": "Ca 68%, O 19%"}, {"frequency_cm-1": 435, "symmetry": "Bu (⊥ b)", "relative_intensity": 20, "raman_active": false, "kinetic_energy": "O 84%, Se 16%", "motion": "bends SeO₃ groups"}, {"frequency_cm-1": 686, "symmetry": "Au (∥ b)", "relative_intensity": 81, "raman_active": false, "kinetic_energy": "O 80%, Se 20%", "motion": "stretches Se–O antisymmetrically"}, {"frequency_cm-1": 696, "symmetry": "Bu (⊥ b)", "relative_intensity": 50, "raman_active": false, "kinetic_energy": "O 80%, Se 19%", "motion": "stretches Se–O antisymmetrically"}, {"frequency_cm-1": 732, "symmetry": "Bu (⊥ b)", "relative_intensity": 100, "raman_active": false, "kinetic_energy": "O 81%, Se 18%", "motion": "stretches Se–O antisymmetrically"}, {"frequency_cm-1": 827, "symmetry": "Au (∥ b)", "relative_intensity": 18, "raman_active": false, "kinetic_energy": "O 89%", "motion": "stretches Se–O symmetrically"}, {"frequency_cm-1": 831, "symmetry": "Bg", "relative_intensity": null, "raman_active": true, "kinetic_energy": "O 88%", "motion": "stretches Se–O"}], "all_absorbing_lines_cm-1": [113, 114, 123, 126, 148, 166, 183, 204, 209, 223, 241, 245, 253, 265, 274, 351, 367, 425, 430, 435, 447, 686, 696, 732, 752, 825, 827], "their_relative_intensities": [1, 0, 1, 1, 10, 0, 22, 18, 1, 1, 5, 30, 4, 16, 13, 6, 7, 14, 1, 20, 9, 81, 50, 100, 0, 8, 18]}, "structure": {"cell": {"a": 6.399, "b": 6.795, "c": 8.186, "beta": 127.24}, "sites": [["Ca", "4e", 0.1501, 0.1283, 0.3755], ["Se", "4e", 0.3549, 0.6625, 0.5978], ["O", "4e", 0.086, 0.6853, 0.981], ["O", "4e", 0.2109, 0.028, 0.9309], ["O", "4e", 0.397, 0.5841, 0.813]], "relaxed_in": "r²SCAN", "starting_structure": "a calculated one from the Materials Project"}, "ground_state": {"method": "r²SCAN", "program": "dft", "energy_above_hull_meV_per_atom": 0, "magnetic_order": "none"}, "notes_on_the_results": {"notes": ["The second strongest line, at 686 cm⁻¹, is 81% as strong as the strongest, so a small error could make them change places.", "The Born charges, as means over directions and each element's atoms, are 2.58 for Ca, 2.64 for Se and −1.74 for O.", "The remaining notes are on the crystal's structure and ground state.", "Learned potentials relaxed some other structures of this formula and put them higher, and DFT didn't calculate them, so one may still be lower."]}, "run_times": {"this_property": ["r²SCAN DFPT Γ-point phonons, permittivity and Born charges with their ground state (20 atoms, 36 k-points): 5.0 min on 16 vCPUs (AMD EPYC)."]}}